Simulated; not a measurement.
{"series": "The hops that limit the travel of guests with a vacancy of C in diamond, at the charge 0", "what_changes": "the guest", "about": "These values are gathered from the members' own records, and the series may have further members that aren't given here. A pair of members is compared in the methods that have both. The methods disagree on it if two put it in opposite orders, each by more than any stated margin, and it's otherwise too close to tell if one is within that margin. Signs are counted likewise. A percentage is null where the mean size is within the margin. Agreement between methods doesn't show that they're right.", "quantities": [{"quantity": "the migration volume, in Å³", "methods_and_checks": ["Plane-wave PAW DFT, from supercells' stresses, with each method on its own lattice. This kind missed its check against measurements. The main methods missed five measured migration volumes, all small, by 93% of their mean size on average. Only one was in a host with a gap, germanium, where r²SCAN has the right sign but over twice the size. No saddle's anisotropy was checked. A migration volume can depend on the supercell's size, mostly in oxides and Ge. In r²SCAN a larger supercell changed 13 of 77 migration volumes by over 10% and 0.5 Å³, with a median of 19% among those. Ten of them were among the 32 in oxides, and two among the five in Ge."], "members": [{"member": "N on a site of C paired with a vacancy of C", "note": "The atom that moves most is C.", "r²SCAN": -1.9, "HSE06": -2.2, "PBEsol": -1.9}, {"member": "S on a site of C paired with a vacancy of C", "note": "The atom that moves most is S.", "r²SCAN": 5.2, "HSE06": 4.7, "PBEsol": 4.9}, {"member": "Se on a site of C paired with a vacancy of C", "note": "The atom that moves most is Se.", "r²SCAN": 4.6, "PBEsol": 4.4}, {"member": "Te on a site of C paired with a vacancy of C", "note": "The atom that moves most is C.", "r²SCAN": 3.4, "HSE06": 3.1, "PBEsol": 3.1}], "agreement": {"margin": 0.7, "all methods": {"on_each_member's_sign": {"agree": 4, "disagree": 0}, "on_each_pair's_order": {"agree": 5, "disagree": 0, "too_close_to_tell": 1}}, "PBEsol against r²SCAN": {"on_each_member's_sign": {"agree": 4, "disagree": 0}, "on_each_pair's_order": {"agree": 5, "disagree": 0, "too_close_to_tell": 1}, "mean_difference": -0.2, "mean_absolute_difference_as_percent_of_the_mean_size": 5.3, "mean_absolute_difference_in_changes_between_members_as_percent_of_their_mean_size": 4.4}, "HSE06 against r²SCAN": {"on_each_member's_sign": {"agree": 3, "disagree": 0}, "on_each_pair's_order": {"agree": 3, "disagree": 0}, "mean_difference": -0.367, "mean_absolute_difference_as_percent_of_the_mean_size": 10.5, "mean_absolute_difference_in_changes_between_members_as_percent_of_their_mean_size": 2.8}}}]}